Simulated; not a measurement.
{"formula": "Y4Al4O11", "space_group": "P1", "property": "band gap", "method": {"name": "HSE06, without phonons or spin–orbit coupling, but for the values that name the coupling", "program": "dft", "known_error": "In our tests on 150 semiconductors to which it gave 1 to 4 eV, HSE06 missed the measured gap by 0.3 eV on average, and was up to about 1 eV too narrow in ionic ones."}, "notes": ["Coordinates of k are in the reciprocal axes of the conventional cell."], "structure": {"cell": {"a": 5.183, "b": 5.309, "c": 7.375, "alpha": 89.96, "beta": 89.92, "gamma": 89.84}, "sites": [["Y", "1a", 0, 0, 0], ["Y", "1a", 0.0222, 0.1017, 0.5], ["Y", "1a", 0.4956, 0.6001, 0.5039], ["Y", "1a", 0.5221, 0.4998, 0.0019], ["Al", "1a", 0.0102, 0.5513, 0.2509], ["Al", "1a", 0.0111, 0.5493, 0.7503], ["Al", "1a", 0.5112, 0.0492, 0.751], ["Al", "1a", 0.5113, 0.0505, 0.2516], ["O", "1a", 0.0941, 0.5709, 0.0002], ["O", "1a", 0.2194, 0.8424, 0.294], ["O", "1a", 0.2186, 0.8432, 0.707], ["O", "1a", 0.3032, 0.3432, 0.2966], ["O", "1a", 0.4267, 0.0738, 0], ["O", "1a", 0.5908, 0.0321, 0.5018], ["O", "1a", 0.7177, 0.7579, 0.7944], ["O", "1a", 0.7194, 0.7603, 0.2058], ["O", "1a", 0.8018, 0.2588, 0.7934], ["O", "1a", 0.8037, 0.2583, 0.2066], ["O", "1a", 0.9266, 0.531, 0.5004]], "relaxed_in": "r²SCAN", "starting_structure": "a calculated one from the Open Quantum Materials Database"}, "values": {"band_gap_eV": 2.77, "gap_type": "indirect", "valence_top_at": "zone-boundary point k = (0.5, 0.5, 0.5)", "conduction_bottom_at": "Γ", "least_direct_gap_eV": 3.01, "least_direct_gap_at": "zone-boundary point k = (0.5, 0.5, 0.5)", "band_gap_with_spin_orbit_eV": 2.77}, "ground_state": {"method": "r²SCAN", "program": "dft", "energy_above_hull_meV_per_atom": 82, "band_gap_eV": 2.2, "magnetic_order": "none"}, "notes_on_the_results": {"notes": ["Spin–orbit coupling doesn't change the gap in r²SCAN on this structure, and so is taken not to change HSE06's."]}, "run_times": {"this_property": ["HSE06 single point with band energies (19 atoms, 48 k-points, bands at 7 k-points): 87 s on 16 vCPUs (Intel Xeon).", "r²SCAN+SOC single point with band energies (19 atoms, 48 k-points, with a search for the band edges over many further k-points): 45 s on 16 vCPUs (AMD EPYC).", "Together these used 35 vCPU-minutes.", "Of these, the runs added for a study of the band edges with spin–orbit coupling (methods run: r²SCAN+SOC) used 12 vCPU-minutes.", "A calculation may also rest on runs that weren't added for it."]}}